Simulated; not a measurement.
{"formula": "Ag2ZnSiSe4", "space_group": "I-4", "property": "point defect", "of": {"defect": "Zn on Ag's site", "site": ["Ag", "2a", 0, 0, 0]}, "method": {"name": "HSE06 supercell at one k-point, with the atoms held where r²SCAN left them after a search in PBEsol, and corrected for its size", "program": "VASP 6.6.1, with our DFT code for the band gap and the permittivities, and pydefect 0.10.1 for the correction", "known_error": "This sort of defect wasn't checked systematically, but donors' levels deeper than 0.1 eV were 0.3 eV from measured ones on average, and anion vacancies' 0.5 eV."}, "notes": ["A shallow level's depth isn't the hybrid's own, since the model takes its mass and permittivity from the study in r²SCAN.", "The remaining notes are on the crystal's structure and ground state.", "r²SCAN puts Cu's and Ag's filled d levels too high, so such a compound's gap is typically 0.6 to 1.1 eV too narrow, and can close."], "caution": "Some of these results are doubtful; see the notes after them.", "structure": {"cell": {"a": 5.981, "c": 10.79}, "sites": [["Ag", "2a", 0, 0, 0], ["Ag", "2c", 0, 0.5, 0.25], ["Zn", "2b", 0, 0, 0.5], ["Si", "2d", 0, 0.5, 0.75], ["Se", "8g", 0.2096, 0.2645, 0.6295]], "relaxed_in": "r²SCAN", "starting_structure": "a calculated one, made by putting other elements into a structure from the Materials Project or the Crystallography Open Database and relaxing it with the learned potential PET-OMat"}, "values": {"host_band_gap_eV": 1.97, "stable_charges": [1, 0], "transition_levels": [{"charges": "+1/0", "above_valence_band_eV": 1.95, "below_conduction_band_eV": 0.02, "kind": "shallow donor"}]}, "ground_state": {"method": "r²SCAN", "program": "our DFT code", "energy_above_hull_meV_per_atom": 6, "magnetic_order": "none"}, "notes_on_the_results": {"notes": ["Charges from +1 to −1 were calculated, in a supercell of 48 atoms whose images lie 10.9 Å apart. There, at one mean-value k-point, away from Γ, VASP relaxed ten defect structures with PBEsol, and then, with r²SCAN, the best at each charge that the defect held. A relaxation stops, often at its first step in the second functional, once it is predicted to gain under 4 meV more in the first or 8 meV in the second, and that gain is counted. One that runs out of steps may have up to 50 meV left. The size correction (after Kumagai and Oba) uses a static permittivity of 9.5 to 10.0 by axis. Of two sites it is on the one that is lowest at a charge of +1, by 0.21 eV in PBEsol. Its other charges were started only there, and on another site its levels may differ.", "VASP then ran HSE06 on two of the defect's structures and on the perfect cell, with the atoms held. Those are the states that were stable in r²SCAN or might become so, and the hybrid hasn't tested any other charge. The valence-band top is the perfect cell's highest level, moved by r²SCAN's step from its k-point to the true top, and the gap of 2.0 eV is HSE06's by our DFT code.", "As the Fermi level rises through the gap, the defect's charge goes from +1 to 0. (+1/0) is shallow: no deeper state of its electron was found, and a hydrogen-like model with a calculated band mass of 0.15 free-electron masses binds it by roughly 0.022 eV. No negative state was found to be stable in the gap.", "Counting from the valence-band top, the study from r²SCAN's energies, in the same gap, has (+1/0) shallow, about 0.022 eV from the conduction-band bottom by a hydrogen-like model.", "At a charge of +1, it has 4 Se at 2.50 Å, where Ag had 4 Se at 2.64 Å.", "At a charge of −1 the extra electrons spread widely from each of the search's usual starting structures that settled in PBEsol, whose conduction band lies too low. So four distorted starting structures were relaxed again at a k-point where that band lies 0.50 eV higher. The lowest structure that kept those electrons localised was relaxed in r²SCAN at the usual k-point, and kept them there too.", "Places off the site weren't searched at a charge of +1, and so small an ion may lie lower at one. Only the nearest neighbours are listed, so longer bonds may be left out."]}, "run_times": {"this_property": ["Our DFT code, r²SCAN single point (8 atoms, 4×4×4 k-mesh): 10 s on 4 vCPUs (AMD EPYC).", "Our DFT code, HSE06 single point with band energies (8 atoms, 75 k-points, bands at 2 k-points): 57 s on 16 vCPUs (AMD EPYC).", "Our DFT code, r²SCAN single point with band energies (8 atoms, 5×5×5 k-mesh, bands at 4 k-points): 11 s on 4 vCPUs (AMD EPYC).", "Our DFT code, r²SCAN DFPT Γ-point phonons, permittivity and Born charges with their ground state (8 atoms, 128 k-points, further k-points of its own for the field's response): 70 s on 16 vCPUs (AMD EPYC).", "pydefect, finite-size charge corrections, 11 runs: 2 s each on 4 vCPUs (AMD EPYC), summing to 22 s.", "Its runs, timed or not, include those on the perfect crystal, and the semilocal search for the defect's structures."]}}